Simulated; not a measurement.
{"material": "TaPt₂ on AlGaN₂(000-1)", "family": "contacts to nitride semiconductors", "design": {"semiconductor": "AlGaN2", "face": "(000-1)", "contact": "TaPt2"}, "name": "TaPt₂ on AlGaN₂(000-1)", "semiconductor": "AlGaN2", "semiconductor_face": "(000-1)", "contact": "TaPt2", "contact_structure": "relaxed from COD 1523693", "contact_space_group": "Cmcm", "spin": "none, so any magnetic order is left out", "terminating_element": null, "segregated_element": null, "method": "Periodic cells of alternating semiconductor and contact, each with two interfaces and its own orientation of the contact, which takes the strain. The learned potential PET-MAD chose each cell's endings and arrangement. Our DFT code then relaxed all but the semiconductor's middle in r²SCAN (PAW, 480 eV). A barrier joins r²SCAN's Fermi level to the bulk's HSE06 band edges through the electrostatic potential in that middle, with spin–orbit coupling in the valence edge. It is the named face's, and the interface energy is the mean of that face's and the opposite one's. The interface energy is against the bulk semiconductor and the strained contact, whose strain energy is the learned potential's, at the chemical potentials given, which are in the middle of any range that is left free, and against the pure element for any added atoms. That with no reservoir has each cell at the potentials that favour it least, of those that the two crystals allow with the difference between the two mixed elements held as given. A relaxation has settled once its forces are under 0.12 eV/Å and the next step promises under 0.03 eV, or once they are under 0.35 eV/Å and two steps have gained under 0.03 eV.", "check_against_measurements": {"summary": "This method failed its comparison with measurements on such contacts. Against published electron barriers of 13 contacts on GaN and AlN, it was 1.16 eV off (root mean square), though studies of n-type and p-type layers differ by more than that among themselves. Within one study, the difference between two contacts was 1.00 eV off, which is worse than the 0.42 eV of predicting none. AlGaN₂, BN, most compounds and interface energies are unchecked. That comparison came before the search was made to favour stoichiometric faces, and a rerun of most of its cases was still worse than predicting none. The calculated gaps of GaN and AlN are 3.15 and 5.61 eV, against a measured 3.43 (Liu et al., MRS Proceedings) and 6.02 (Physical Review B 82, 075208, 2010). So these values are this method's, and aren't known to be a real contact's.", "properties": {}}, "notes": ["across this face the ordered alloy is a stack of pure planes, and each face is tried with only three of its four endings, so which parent compound's layer the contact meets, and a surplus of up to a plane, needn't be a preference", "on this polar face the barrier is rough, as the potential's slope in the semiconductor's middle is followed in a straight line to the face", "every interface is clean and at 0 K; the search lets the outer 3 to 4 Å of each crystal mix, which for a reactive metal can take up most or all of the contact, as that may be only 11 Å thick", "the search is short and can miss the lowest arrangement, and the barriers have no image lowering or band bending", "the k-mesh is shifted to leave out the zone's centre, so states at a band's very edge aren't sampled; a negative barrier means that the Fermi level lies in the band, and its size is rough", "VASP supplied the band edges' small steps from the k-mesh to the true extrema, and the spin–orbit shift", "the two mixed elements' chemical potentials differ as the energies of formation of AlN and GaN do, or as nearly as the contact allows", "in choosing the cells, any more or less N than a stoichiometric face has was priced at whichever end of the semiconductor's range of chemical potentials favours it least", "AlGaN₂ is an ordered crystal, which stands for the alloy with equal parts", "the search could add or remove outer atoms, so the element that meets the contact needn't be the one that usually ends this face"], "caution": "Some of these results are doubtful; see the notes after them.", "electron_barrier_eV": 2.29, "hole_barrier_eV": 1.89, "hse06_band_gap_eV": 4.18, "interface_energy_J_per_m2": 2.03, "interface_energy_with_no_reservoir_J_per_m2": 2.03, "values_are": "means over the cells", "cells_without_a_result": 0, "barrier_standard_error_eV": 0.27, "barrier_standard_error_is": "from the 0.27 eV by which such a contact's cells usually scatter", "chemical_potentials_against_the_elements_eV": {"Al": -2.6, "Ga": -0.65, "N": -0.65, "Ta": -1.23, "Pt": -0.61}, "cells": [{"contact_face": "(001)", "contact_strains_percent": [-0.1, -1.3], "area_angstrom2": 60.0, "formula": "Al34Ga29N63Pt36Ta18", "electron_barrier_eV": 2.29, "hole_barrier_eV": 1.89, "interface_energy_J_per_m2": 2.03, "rough_electron_barrier_at_the_opposite_face_eV": 1.2, "k_mesh": [4, 4, 1], "largest_force_eV_per_angstrom": 0.081, "relaxation_settled": true, "thickest_mixed_layer_angstrom": 2.5, "contact_atoms": 54, "contact_atoms_over_3.6_angstrom_from_the_semiconductors": 33, "structure_from_the_learned_potential": {"lattice_angstrom": [[6.291, 5.448, 0.0], [-7.864, 2.724, 0.0], [2.386, 1.685, 37.714]], "species": ["Ta", "Pt", "Ta", "Pt", "Pt", "Pt", "Pt", "Pt", "Ta", "Ta", "Ga", "Pt", "Pt", "Pt", "Ta", "Pt", "Pt", "Pt", "N", "Al", "Al", "Ta", "Al", "Al", "Al", "Al", "N", "N", "N", "N", "N", "N", "Ga", "Ga", "Ga", "Ga", "Ga", "Ga", "N", "N", "N", "N", "N", "N", "N", "Ga", "Al", "Al", "Al", "Al", "Al", "Al", "Al", "N", "N", "N", "N", "N", "N", "N", "Ga", "Ga", "Ga", "Ga", "Ga", "Ga", "Ga", "N", "N", "N", "N", "N", "N", "N", "Al", "Al", "Al", "Al", "Al", "Al", "Al", "N", "N", "N", "N", "N", "N", "N", "Ga", "Ga", "Ga", "Ga", "Ga", "Ga", "Ga", "N", "N", "N", "N", "N", "N", "N", "Al", "Al", "Al", "Al", "Al", "Al", "Al", "N", "N", "N", "N", "N", "N", "N", "Ga", "Ga", "Ga", "Ga", "Ga", "Ga", "Ga", "N", "N", "N", "N", "N", "N", "N", "Al", "Al", "Al", "Al", "Al", "Al", "Al", "N", "N", "N", "N", "N", "N", "N", "Ta", "Pt", "Ta", "Ta", "Pt", "Pt", "Pt", "Pt", "Pt", "Pt", "Ta", "Pt", "Pt", "Ta", "Pt", "Ta", "Pt", "Pt", "Ta", "Ta", "Ta", "Pt", "Pt", "Pt", "Pt", "Pt", "Pt", "Ta", "Ta", "Ta", "Pt", "Pt", "Pt", "Pt", "Pt", "Pt"], "cartesian_positions_angstrom": [[-0.663, 2.773, -15.66], [-3.211, 3.651, -15.505], [-5.372, 1.892, -15.554], [-1.127, 5.467, -15.504], [1.982, 1.833, -15.3], [-0.06, 0.021, -15.248], [-2.698, 0.895, -15.537], [1.521, 4.561, -15.469], [4.116, 3.636, -15.234], [0.683, 1.233, -13.108], [-0.001, 4.182, -13.252], [-2.546, 4.984, -13.072], [-4.596, 3.145, -13.055], [-1.81, 2.278, -13.045], [2.289, 5.995, -13.258], [2.409, 3.284, -12.81], [-0.335, 6.731, -12.821], [4.761, 4.986, -12.66], [1.634, 6.328, -9.995], [-4.777, 2.682, -10.648], [0.036, 5.493, -10.6], [-3.179, 5.471, -10.664], [3.258, 5.427, -10.518], [1.571, 2.755, -10.528], [-1.551, 2.678, -10.589], [-1.614, 8.132, -10.531], [-0.015, 3.667, -9.991], [-6.323, 3.628, -9.972], [-3.159, 3.62, -9.939], [-1.581, 6.314, -9.848], [-1.544, 0.923, -9.829], [3.136, 3.638, -9.79], [-0.007, 3.641, -7.98], [-6.301, 3.628, -7.964], [-1.562, 0.917, -7.892], [-3.148, 3.624, -7.916], [-1.572, 6.346, -7.852], [3.146, 3.632, -7.822], [-4.726, 2.717, -7.32], [0.024, 5.446, -7.306], [1.549, 2.715, -7.299], [-3.143, 5.43, -7.256], [3.146, 5.46, -7.266], [-1.567, 2.743, -7.289], [-7.854, 2.721, -7.274], [1.594, 6.35, -7.972], [-4.722, 2.72, -5.39], [-3.144, 5.439, -5.351], [-1.568, 2.73, -5.377], [0.013, 5.444, -5.384], [0.007, 0.001, -5.368], [1.562, 2.718, -5.38], [3.145, 5.457, -5.363], [-6.287, 3.631, -4.821], [3.14, 3.63, -4.825], [-3.15, 3.622, -4.82], [-1.567, 6.35, -4.823], [-1.568, 0.911, -4.82], [0.001, 3.634, -4.819], [1.572, 6.359, -4.819], [-6.291, 3.632, -2.846], [3.145, 3.632, -2.846], [-3.145, 3.632, -2.846], [-1.573, 6.356, -2.846], [-1.573, 0.908, -2.846], [0.0, 3.632, -2.846], [1.573, 6.356, -2.846], [-4.718, 2.724, -2.178], [-3.145, 5.448, -2.178], [-1.573, 2.724, -2.178], [0.0, 5.448, -2.178], [0.0, 0.0, -2.178], [1.573, 2.724, -2.178], [3.145, 5.448, -2.178], [-4.718, 2.724, -0.286], [-3.145, 5.448, -0.286], [-1.573, 2.724, -0.286], [0.0, 5.448, -0.286], [0.0, 0.0, -0.286], [1.573, 2.724, -0.286], [3.145, 5.448, -0.286], [-6.291, 3.632, 0.286], [3.145, 3.632, 0.286], [-3.145, 3.632, 0.286], [-1.573, 6.356, 0.286], [-1.573, 0.908, 0.286], [0.0, 3.632, 0.286], [1.573, 6.356, 0.286], [-6.291, 3.632, 2.252], [3.145, 3.632, 2.252], [-3.145, 3.632, 2.252], [-1.573, 6.356, 2.252], [-1.573, 0.908, 2.252], [0.0, 3.632, 2.252], [1.573, 6.356, 2.252], [-4.718, 2.724, 2.919], [-3.145, 5.448, 2.919], [-1.573, 2.724, 2.919], [0.0, 5.448, 2.919], [0.0, 0.0, 2.919], [1.573, 2.724, 2.919], [3.145, 5.448, 2.919], [-4.705, 2.724, 4.804], [-3.151, 5.44, 4.805], [-1.575, 2.737, 4.807], [0.002, 5.445, 4.804], [0.002, -0.002, 4.81], [1.576, 2.725, 4.806], [3.141, 5.449, 4.808], [-6.274, 3.629, 5.372], [3.149, 3.629, 5.397], [-3.147, 3.634, 5.438], [-1.58, 6.339, 5.376], [-1.579, 0.922, 5.361], [0.003, 3.631, 5.401], [1.565, 6.362, 5.398], [-1.592, 0.955, 7.294], [-6.247, 3.621, 7.308], [3.15, 3.626, 7.353], [1.553, 6.369, 7.354], [-1.592, 6.313, 7.317], [0.011, 3.63, 7.36], [-3.146, 3.639, 7.424], [-7.869, 2.723, 7.843], [3.145, 5.463, 7.963], [-1.554, 2.74, 8.072], [1.583, 2.691, 8.014], [-0.013, 5.45, 8.038], [-3.155, 5.466, 8.107], [-4.72, 2.715, 8.116], [6.262, 5.436, 9.647], [3.194, 5.478, 9.817], [-1.488, 2.734, 9.986], [1.568, 2.623, 9.889], [-0.046, 5.481, 9.931], [-3.162, 5.53, 10.032], [-4.739, 2.685, 10.043], [-1.517, 0.877, 10.358], [0.133, 3.668, 10.504], [-1.562, 6.485, 10.489], [3.037, 3.702, 10.486], [1.596, 6.246, 10.53], [-3.108, 3.654, 10.556], [-6.409, 3.53, 10.504], [1.777, 4.483, 12.139], [-2.169, 0.822, 12.495], [-7.507, 2.729, 12.302], [-2.99, 3.615, 12.592], [-0.372, 2.859, 12.642], [-4.883, 1.644, 12.676], [-3.617, 6.26, 12.863], [-0.914, 5.62, 12.773], [-5.596, 4.447, 12.897], [2.836, 5.327, 14.636], [-1.289, 1.668, 14.879], [0.888, 3.52, 14.948], [-3.936, 2.631, 15.035], [0.243, 6.243, 15.024], [-1.818, 4.324, 15.033], [-4.478, 5.31, 15.161], [-6.642, 3.446, 15.217], [-2.382, 7.119, 15.222], [-2.936, 3.522, 17.416], [-7.682, 2.619, 17.539], [1.782, 4.432, 17.331], [-5.543, 4.434, 17.647], [-2.4, 0.795, 17.205], [-0.812, 5.37, 17.448], [-3.496, 6.228, 17.637], [-0.355, 2.582, 17.291], [-5.044, 1.666, 17.455], [-4.593, 5.436, 19.949], [-1.444, 1.799, 19.752], [0.118, 6.36, 19.847], [-4.071, 2.77, 19.817], [-2.494, 7.324, 20.061], [0.667, 3.654, 19.683], [-2.019, 4.544, 19.832], [-6.753, 3.621, 20.088], [2.722, 5.453, 19.713]]}, "structure_relaxed_in_r2scan": {"lattice_angstrom": [[6.291, 5.448, 0.0], [-7.864, 2.724, 0.0], [2.609, 1.731, 37.716]], "species": ["Ta", "Pt", "Ta", "Pt", "Pt", "Pt", "Pt", "Pt", "Ta", "Ta", "Ga", "Pt", "Pt", "Pt", "Ta", "Pt", "Pt", "Pt", "N", "Al", "Al", "Ta", "Al", "Al", "Al", "Al", "N", "N", "N", "N", "N", "N", "Ga", "Ga", "Ga", "Ga", "Ga", "Ga", "N", "N", "N", "N", "N", "N", "N", "Ga", "Al", "Al", "Al", "Al", "Al", "Al", "Al", "N", "N", "N", "N", "N", "N", "N", "Ga", "Ga", "Ga", "Ga", "Ga", "Ga", "Ga", "N", "N", "N", "N", "N", "N", "N", "Al", "Al", "Al", "Al", "Al", "Al", "Al", "N", "N", "N", "N", "N", "N", "N", "Ga", "Ga", "Ga", "Ga", "Ga", "Ga", "Ga", "N", "N", "N", "N", "N", "N", "N", "Al", "Al", "Al", "Al", "Al", "Al", "Al", "N", "N", "N", "N", "N", "N", "N", "Ga", "Ga", "Ga", "Ga", "Ga", "Ga", "Ga", "N", "N", "N", "N", "N", "N", "N", "Al", "Al", "Al", "Al", "Al", "Al", "Al", "N", "N", "N", "N", "N", "N", "N", "Ta", "Pt", "Ta", "Ta", "Pt", "Pt", "Pt", "Pt", "Pt", "Pt", "Ta", "Pt", "Pt", "Ta", "Pt", "Ta", "Pt", "Pt", "Ta", "Ta", "Ta", "Pt", "Pt", "Pt", "Pt", "Pt", "Pt", "Ta", "Ta", "Ta", "Pt", "Pt", "Pt", "Pt", "Pt", "Pt"], "cartesian_positions_angstrom": [[-0.713, 2.764, -15.616], [-3.25, 3.657, -15.568], [-5.4, 1.869, -15.587], [-1.143, 5.427, -15.556], [1.946, 1.824, -15.297], [-0.077, -0.05, -15.184], [-2.698, 0.873, -15.502], [1.518, 4.536, -15.41], [4.109, 3.609, -15.233], [0.664, 1.204, -13.099], [-0.012, 4.124, -13.237], [-2.548, 4.923, -13.072], [-4.592, 3.103, -13.099], [-1.843, 2.194, -13.022], [2.239, 5.929, -13.27], [2.417, 3.229, -12.804], [-0.341, 6.679, -12.822], [4.754, 4.94, -12.675], [1.639, 6.338, -9.987], [-4.775, 2.683, -10.676], [0.037, 5.496, -10.603], [-3.172, 5.476, -10.702], [3.271, 5.431, -10.528], [1.572, 2.764, -10.516], [-1.562, 2.67, -10.588], [-1.618, 8.13, -10.548], [-0.022, 3.667, -9.971], [-6.316, 3.625, -9.964], [-3.164, 3.627, -9.94], [-1.581, 6.313, -9.846], [-1.54, 0.926, -9.812], [3.131, 3.643, -9.786], [-0.009, 3.644, -7.99], [-6.302, 3.627, -7.982], [-1.563, 0.92, -7.901], [-3.151, 3.633, -7.941], [-1.573, 6.346, -7.877], [3.149, 3.636, -7.848], [-4.724, 2.72, -7.314], [0.025, 5.452, -7.298], [1.55, 2.716, -7.292], [-3.142, 5.432, -7.245], [3.145, 5.462, -7.254], [-1.572, 2.75, -7.278], [-7.852, 2.718, -7.265], [1.598, 6.353, -7.991], [-4.721, 2.723, -5.398], [-3.144, 5.441, -5.357], [-1.571, 2.734, -5.382], [0.012, 5.447, -5.39], [0.007, 0.001, -5.373], [1.562, 2.72, -5.388], [3.144, 5.457, -5.367], [-6.286, 3.633, -4.813], [3.141, 3.632, -4.814], [-3.15, 3.625, -4.809], [-1.566, 6.352, -4.812], [-1.567, 0.913, -4.811], [0.001, 3.636, -4.812], [1.571, 6.362, -4.81], [-6.291, 3.632, -2.846], [3.145, 3.632, -2.846], [-3.145, 3.632, -2.846], [-1.573, 6.356, -2.846], [-1.573, 0.908, -2.846], [0.0, 3.632, -2.846], [1.573, 6.356, -2.846], [-4.718, 2.724, -2.178], [-3.145, 5.448, -2.178], [-1.573, 2.724, -2.178], [0.0, 5.448, -2.178], [0.0, 0.0, -2.178], [1.573, 2.724, -2.178], [3.145, 5.448, -2.178], [-4.718, 2.724, -0.286], [-3.145, 5.448, -0.286], [-1.573, 2.724, -0.286], [0.0, 5.448, -0.286], [0.0, 0.0, -0.286], [1.573, 2.724, -0.286], [3.145, 5.448, -0.286], [-6.291, 3.632, 0.286], [3.145, 3.632, 0.286], [-3.145, 3.632, 0.286], [-1.573, 6.356, 0.286], [-1.573, 0.908, 0.286], [0.0, 3.632, 0.286], [1.573, 6.356, 0.286], [-6.291, 3.632, 2.252], [3.145, 3.632, 2.252], [-3.145, 3.632, 2.252], [-1.573, 6.356, 2.252], [-1.573, 0.908, 2.252], [0.0, 3.632, 2.252], [1.573, 6.356, 2.252], [-4.718, 2.724, 2.919], [-3.145, 5.448, 2.919], [-1.573, 2.724, 2.919], [0.0, 5.448, 2.919], [0.0, 0.0, 2.919], [1.573, 2.724, 2.919], [3.145, 5.448, 2.919], [-4.725, 2.723, 4.811], [-3.162, 5.441, 4.816], [-1.586, 2.731, 4.82], [-0.013, 5.444, 4.818], [-0.011, -0.009, 4.82], [1.561, 2.72, 4.815], [3.128, 5.445, 4.821], [-6.295, 3.625, 5.373], [3.131, 3.623, 5.384], [-3.166, 3.633, 5.408], [-1.593, 6.34, 5.384], [-1.588, 0.912, 5.354], [-0.008, 3.629, 5.39], [1.551, 6.363, 5.385], [-1.603, 0.927, 7.304], [-6.287, 3.612, 7.33], [3.118, 3.61, 7.355], [1.53, 6.371, 7.356], [-1.607, 6.317, 7.355], [-0.009, 3.629, 7.366], [-3.184, 3.644, 7.395], [-7.887, 2.717, 7.901], [3.116, 5.447, 7.921], [-1.599, 2.733, 7.99], [1.554, 2.68, 8.014], [-0.021, 5.443, 8.025], [-3.187, 5.456, 8.084], [-4.744, 2.722, 8.095], [6.218, 5.42, 9.746], [3.135, 5.48, 9.786], [-1.546, 2.715, 9.888], [1.519, 2.647, 9.919], [-0.031, 5.45, 9.952], [-3.191, 5.528, 10.033], [-4.751, 2.688, 10.038], [-1.599, 0.896, 10.288], [0.014, 3.612, 10.406], [-1.578, 6.424, 10.451], [3.006, 3.714, 10.462], [1.597, 6.292, 10.481], [-3.116, 3.654, 10.557], [-6.419, 3.525, 10.568], [2.128, 4.444, 12.304], [-1.892, 0.821, 12.469], [-7.217, 2.797, 12.478], [-2.782, 3.623, 12.568], [-0.148, 2.934, 12.624], [-4.633, 1.624, 12.673], [-3.263, 6.262, 12.991], [-0.656, 5.653, 12.752], [-5.331, 4.545, 12.951], [3.053, 5.42, 14.68], [-1.116, 1.757, 14.901], [1.067, 3.595, 15.028], [-3.764, 2.743, 14.992], [0.435, 6.312, 14.999], [-1.636, 4.421, 15.032], [-4.296, 5.408, 15.208], [-6.475, 3.51, 15.151], [-2.216, 7.214, 15.354], [-2.762, 3.592, 17.394], [-7.488, 2.719, 17.563], [1.944, 4.529, 17.374], [-5.4, 4.495, 17.646], [-2.231, 0.877, 17.292], [-0.673, 5.481, 17.452], [-3.37, 6.306, 17.674], [-0.205, 2.695, 17.369], [-4.864, 1.743, 17.386], [-4.383, 5.452, 19.972], [-1.231, 1.817, 19.774], [0.319, 6.383, 19.814], [-3.841, 2.781, 19.783], [-2.3, 7.359, 20.064], [0.906, 3.644, 19.748], [-1.8, 4.554, 19.821], [-6.506, 3.612, 20.106], [2.916, 5.478, 19.815]]}}], "notes_on_the_results": {"notes": ["in its cell the two crystals have mixed, so the interface isn't abrupt: the barrier there is that of the mixed layer found, and not of the contact's own crystal and face, and the interface energy includes the heat of that reaction, as far as this thin cell and short search let it go"]}, "run_times": ["structure search with the learned potential PET-MAD (180 atoms): 1,068 s on 16 vCPUs (AMD EPYC).", "r²SCAN relaxation in our DFT code (180 atoms): 447 s on 16 vCPUs (AMD EPYC).", "r²SCAN single point in our DFT code (180 atoms): 961 s on 16 vCPUs (AMD EPYC)."]}